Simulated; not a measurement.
{"formula": "Gd3Si2S8Br", "space_group": "C2/c", "property": "magnetic ground state among collinear orders", "method": {"name": "r²SCAN", "program": "dft", "known_error": "On compounds whose moments are Gd's in our tests, it told rightly whether a magnet has a net moment or is an antiferromagnet in 74 of 88, and gave a net moment to 14 of the 68 antiferromagnets. Its competing phases and elements may have used one too. Put on one zero, their energies agreed within 0.13 meV per atom in nine of ten, but about one magnetic run in fifty ended in another state."}, "notes": ["The moments are spins alone, and a site's is that within a sphere whose radius is about 0.4 of its atom's shortest bond.", "A label such as Gd1 counts that element's sites, in the structure's order.", "The gap in r²SCAN is typically 20 to 30% too narrow, by our tests."], "caution": "Some of these results are doubtful; see the notes after them.", "values": {"magnetic_order": "antiferromagnetic", "kind_of_order_is_decided_in_this_method": false, "net_moment_μB_per_formula_unit": 0.0, "site_moments_μB": {"Gd1": [6.99, -6.99], "Gd2": [6.99, -6.99]}, "list_of_orders": [{"order": "the ground state's order (spins opposed in none of the Gd2–Gd2 pairs at 4.24 Å, all at 4.81 Å, all of the Gd1–Gd2 pairs at 5.45 Å, all of the Gd2–Gd2 pairs at 5.72 Å, all of the Gd1–Gd1 pairs at 5.77 Å and none of the Gd2–Gd2 pairs at 6.77 Å)", "energy_meV_per_magnetic_atom": -0.2}, {"order": "spins opposed in all of the Gd2–Gd2 pairs at 4.24 Å, none at 4.81 Å, all of the Gd1–Gd2 pairs at 5.45 Å, all of the Gd2–Gd2 pairs at 5.72 Å, all of the Gd1–Gd1 pairs at 5.77 Å and none of the Gd2–Gd2 pairs at 6.77 Å", "energy_meV_per_magnetic_atom": -0.1}, {"order": "spins opposed in all of the Gd2–Gd2 pairs at 4.24 Å, none at 4.81 Å, none of the Gd1–Gd2 pairs at 5.45 Å, all of the Gd2–Gd2 pairs at 5.72 Å, all of the Gd1–Gd1 pairs at 5.77 Å and none of the Gd2–Gd2 pairs at 6.77 Å", "energy_meV_per_magnetic_atom": 0.0}, {"order": "parallel spins", "energy_meV_per_magnetic_atom": 0}, {"order": "spins opposed in all of the Gd2–Gd2 pairs at 4.24 Å, none at 4.81 Å, half of the Gd1–Gd2 pairs at 5.45 Å, all of the Gd2–Gd2 pairs at 5.72 Å, all of the Gd1–Gd1 pairs at 5.77 Å and all of the Gd2–Gd2 pairs at 6.77 Å", "energy_meV_per_magnetic_atom": 0.0}]}, "structure": {"cell": {"a": 15.744, "b": 7.526, "c": 10.809, "beta": 100.19}, "sites": [["Gd", "4e", 0, 0.1335, 0.25], ["Gd", "8f", 0.2011, 0.3747, 0.6801], ["Si", "8f", 0.1569, 0.0372, 0.0227], ["S", "8f", 0.0678, 0.1693, 0.5315], ["S", "8f", 0.1421, 0.2559, 0.1398], ["S", "8f", 0.1442, 0.0959, 0.8293], ["S", "8f", 0.2175, 0.4352, 0.4121], ["Br", "4e", 0, 0.5139, 0.25]], "relaxed_in": "r²SCAN", "starting_structure": "a measured one from the Crystallography Open Database"}, "ground_state": {"method": "r²SCAN", "program": "dft", "energy_above_hull_meV_per_atom": 4}, "notes_on_the_results": {"notes": ["By their coarse meshes of k-points, the list's energies can be several meV off.", "The lowest orders that were compared lie within 1 meV per magnetic atom of each other, so in this method the crystal would order only below about 10 K, if at all, unless other pairs of spins couple more strongly.", "The magnetic order is undecided, since the lowest states are too close to rank with confidence. One of them has a net moment of 21.0 μB per formula unit, and the values are for another. Spins are parallel out to 4.63 Å, and opposed in all of the Gd2–Gd2 pairs at 4.81 Å and in none of the Gd1–Gd2 pairs at 5.01 Å. The spins form alternating (010) layers, 1.9 Å apart. The pairs that S or Br bridges at over 140° are Gd–S–Gd at 5.72 Å (156°), all opposed; and Gd–Br–Gd at 6.77 Å (152°), all parallel.", "This is the lowest state found from 18 collinear starts. The list's distances and energies, per Gd, are from rougher runs with fewer k-points, on the structure relaxed from parallel spins. With the full k-points, and relaxed only where that promised a gain, this state lies 0.2 meV per Gd below parallel spins. Relaxing this order promised next to no gain, so its structure is the one to which the parallel start relaxed. The list leaves out further states, from 0.0 up."]}}